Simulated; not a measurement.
{"formula": "ScFeGe", "space_group": "P-62m", "property": "surface energy and work function", "of": {"face": "(1 1 -2 1)", "terminations": ["2 Ge, with 2 Sc at 0.19 Å beneath it as cut", "Fe, with Ge at 0.13 Å beneath it as cut"]}, "method": {"name": "r²SCAN on a slab", "program": "dft", "known_error": "In our r²SCAN tests on four faces of Fe and Ni, work functions were 0.25 to 1.0 eV too low, and Fe's mean surface energy matched measurement; other magnets' are untested."}, "notes": ["The slab was started in the crystal's magnetic order, and no other was tried at the face.", "The surface stress is rough: in our test on one face of a metal, it went from 0.8 to 1.9 N/m with the mesh and the thickness.", "The moments are sizes, for each element's outermost atoms, however deep those lie. Each is within a sphere whose radius is about 0.4 of its atom's shortest bond, so a change in that bond at the face changes the value by that alone.", "The slab's two sides differ, so its energy and stress are their means, and any pair of numbers is in the order of the terminations.", "The slab is bare and stoichiometric. A learned potential (PET-OMat) chose its cut and starting positions, from which r²SCAN relaxed it, with its middle held. A reconstruction may have been missed, and no other thickness was tried.", "The remaining notes are on the crystal's structure and ground state.", "r²SCAN puts the magnetic metals Cr, Fe and Co too low in energy beside many of their compounds, so one that has been made can seem unstable, most of all where that element is among its competing phases.", "r²SCAN can give a metal moments that are too large, or that the real one lacks, and can choose the wrong order."], "caution": "The crystal's structure or ground state is in some doubt; see the notes after the results.", "values": {"mean_surface_energy_J_per_m2": 1.55, "work_function_eV": [4.29, 4.19], "mean_tensile_surface_stress_averaged_over_directions_N_per_m": 0.9, "outer_atoms_move_out_from_slab_middle_A": [{"Ge": 0.02}, {"Fe": -0.36}], "moment_within_spheres_of_topmost_atoms_μB": [{"Fe": 2.87}, {"Fe": 2.7}], "their_moment_within_spheres_in_the_crystal_μB": [{"Fe": 2.75}, {"Fe": 2.79}]}, "structure": {"cell": {"a": 6.511, "c": 4.009}, "sites": [["Sc", "3f", 0.4222, 0, 0], ["Fe", "3g", 0.7787, 0, 0.5], ["Ge", "1a", 0, 0, 0], ["Ge", "2d", "1/3", "2/3", 0.5]], "relaxed_in": "r²SCAN", "starting_structure": "a calculated one from the Materials Project", "slab": {"atoms": 54, "thickness_A": 15.2, "surface_cell": {"a": 7.64, "b": 7.64, "gamma": 85.1}}}, "ground_state": {"method": "r²SCAN", "program": "dft", "energy_above_hull_meV_per_atom": 23, "magnetic_order": "antiferromagnetic"}, "notes_on_the_results": {"notes": ["The cut breaks 15.5 Sc–Fe (3.07 to 3.11 Å), 12.0 Sc–Ge (2.74 to 2.80 Å), 8.6 Fe–Ge (2.46 to 2.62 Å), 6.9 Sc–Sc (3.37 to 3.38 Å) and 3.4 Fe–Fe (2.50 Å) bonds per nm², for the two new faces together.", "The remaining notes are on the crystal's structure and ground state.", "Learned potentials relaxed some other structures of this formula and put them higher, and DFT didn't calculate them, so one may still be lower.", "In its magnetic order, a distortion shifts atoms by up to 0.01 Å, which is averaged out in the structure that is given."]}, "run_times": {"this_property": ["The learned potential PET-OMat, first guess at the structure, which DFT may not use (18 atoms): 7 s on 4 vCPUs (Intel Xeon).", "The learned potential PET-OMat, screening and relaxations of candidate slabs, 3 runs (at most 96 atoms): from 37 s (1 face) to 2.4 min (9 faces) on 16 vCPUs, summing to 4.3 min.", "r²SCAN relaxation in a fixed cell, 3 runs (spin-polarised, cell with vacuum, 5 steps): from 2.6 min (36 atoms, 25 k-points) to 8.2 min (54 atoms, 24 k-points) on 16 vCPUs (AMD EPYC), summing to 16 min.", "r²SCAN single point, 6 runs (spin-polarised): from 2.6 min (18 atoms, 832 k-points) to 5.5 min (54 atoms, 64 k-points, cell with vacuum) on 16 vCPUs (AMD EPYC), summing to 22 min.", "Together these used 11 vCPU-hours.", "These runs were for 3 cuts of its faces together."]}}